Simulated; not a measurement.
{"formula": "La3In", "space_group": "P6_3/mmc", "property": "optical response and colour of a metal", "method": {"name": "r²SCAN", "program": "dft", "known_error": "In our tests on 21 metals, its reflectance near 633 nm missed the measured one by 4 percentage points in the median, but by 19 to 28 in copper, TiN and AuAl₂, and in an earlier test by 38 in VN."}, "notes": ["The spectrum is that of independent particles, without local fields or spin–orbit coupling. The free electrons' damping isn't calculated, but taken as 0.1 eV. The transitions between bands are smeared by 0.1 eV, and their lifetimes, which would smooth peaks and dips, are left out.", "A reflectance is a flat surface's at normal incidence, and the colour is that of its mirror reflection in daylight. They and ε are means over polarisations. The film is free-standing and has that mean ε, and the sunlight is AM1.5G. The sphere is far smaller than the wavelength, and a value for a range is a mean over photon energy.", "These are the figures of the magnetic order that is given, and can change much with that order. The plasma energy and colour can be far off if the moments are false. r²SCAN misplaces the f levels of La, so the transitions from or to them are unreliable.", "The lowest plasmon is taken as the first energy at which ε₁ rises through zero with an ε₂ under 2, or under 5 if that zero is sharp. The strongest peak of energy loss can lie far higher. Over 8 eV ε₁ often grazes zero, so the plasmon can be many eV wide, and another zero could have counted. Its energy hasn't been tested against measurement."], "caution": "The crystal's structure or ground state is in some doubt; see the notes after the results.", "values": {"unscreened_plasma_energy_of_free_electrons_eV": 2.85, "least_unscreened_plasma_energy_over_polarisations_eV": 2.19, "polarisation_of_plasmon_and_onset": "across c", "lowest_plasmon_eV": 10.43, "interband_onset_eV": null, "reflectance_percent": {"450 nm": 58, "550 nm": 63, "633 nm": 65, "650 nm": 65}, "permittivity_at_633_nm": {"ε1": -9.2, "ε2": 25}, "interband_ε2": {"0.5 eV": 71, "0.75 eV": 45, "1 eV": 39, "1.25 eV": 33, "1.5 eV": 36, "2 eV": 23, "3 eV": 12, "5 eV": 5.0}, "plasmonic_quality_−ε1/ε2_at_633_nm": 0.38, "colour_CIELAB": {"L*": 83, "a*": 0, "b*": 3, "C*": 3}, "sunlight_absorbed_by_an_opaque_piece_percent": 37, "daylight_through_a_10_nm_film_percent": 21, "width_of_hyperbolic_range_eV": 0.0, "absorption_of_a_small_sphere_in_water_um2_per_um3": {"400 to 700 nm": 15, "700 to 1350 nm": 4.0}, "mean_interband_ε2_from_800_to_2500_nm": 42}, "structure": {"cell": {"a": 7.325, "c": 5.676}, "sites": [["La", "6h", 0.8204, 0.6408, 0.25], ["In", "2c", "1/3", "2/3", 0.25]], "relaxed_in": "r²SCAN", "starting_structure": "a guess, made by putting other elements into another crystal's structure, and relaxing or resizing it with learned potentials"}, "ground_state": {"method": "r²SCAN", "program": "dft", "energy_above_hull_meV_per_atom": 0, "magnetic_order": "ferromagnetic", "kind_of_order_is_decided_in_this_method": false}, "notes_on_the_results": {"notes": ["The free electrons' plasma energy is 2.85 eV (3.1 across c and 2.2 along c). The plasmon is given for light polarised across c, where the crystal conducts best. That polarisation's ε₁ first rises through zero at 1.28 eV, but with an ε₂ of 32 that is too damped to count as a plasmon. The lowest zero that is sharp, or has little loss, is the plasmon at 10.43 eV. By axis, the lowest plasmons are: none under 8 eV (a zero at 1.28 eV is too damped) across c and 5.32 eV (a zero at 0.27 eV is too damped) along c.", "Up to 8 eV, the mean ε₂ of the transitions between bands has a local peak of 5.6 at 5.8 eV. For light polarised across c, the ε₂ of the transitions between bands is already over 1 at 0.3 eV, the lowest energy that is looked at, so no onset is given. A clear window, in which it stays under 1 just above the plasmon, is looked for only where the plasmon lies under 5 eV.", "The absorption of a small sphere of it in water has no strong, clear peak between 0.5 and 5 eV, but rises to 109 μm² per μm³ by 5 eV. The sphere's plasmon needs ε₁ near −3.5 and a small ε₂.", "From 0.3 eV, the lowest energy that is looked at, to 1.27 eV, ε₁ is negative for one polarisation and positive for another, and that is the widest of several such stretches. But to count as hyperbolic it has to be larger in size than ε₂ in both, and no such range is 0.05 eV wide. Within that stretch it comes nearest at 0.68 eV, where ε is −15 + 51i across c and 11 + 51i along c.", "The remaining notes are on the crystal's structure and ground state.", "The magnetic order is undecided, since the lowest states are too close to rank with confidence. DFT often gives a metal weak moments that the real one lacks, so this one's may not be real."]}, "run_times": {"this_property": ["r²SCAN single point with independent-particle optics (8 atoms, 441 k-points, 191 bands, k·p interpolation between the k-points, spin-polarised): 3.7 min on 4 vCPUs (AMD EPYC)."]}}